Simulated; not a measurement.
{"formula": "LiBC4N4", "space_group": "P-43m", "property": "orbital make-up of the electronic states", "method": {"name": "r²SCAN, with Löwdin's projections of the states", "program": "our DFT code", "known_error": "In our tests on 61 crystals, our DFT code and VASP agreed within 0.05 eV on a centre and 1 point on a share nine times in ten, but another choice of orbitals often changes a share by 10 to 60% of itself, and typically moves a centre by 0.1 eV, or by 0.3 for an early metal's d and 0.7 for a metal's p."}, "notes": ["Our DFT code projects the states on free atoms' orbitals, made orthogonal by Löwdin's method, and our own script averages over energy, so counts and shares are approximate.", "A shell's centre is the mean energy of the middle 80% of its filled states, over all its element's atoms, and its marks are the means around their 10% and 90% points. Its count includes its share of the bonds, so a formally empty shell has one too.", "What a shell has below the lowest energy that is counted, as in the 2s bands of N, O and F, is left out, so its count can be short.", "Energies are from the valence-band top, and states are counted down to −12 eV. A shell may have gaps between its marks, so its centre is a mean and needn't be a level. Weight in a distant band can pull a mark far out, and the centre too.", "The shares of the highest filled and the lowest empty state are means over any states that are degenerate with them. Those within 0.3 eV can differ, since a flatter band nearby can outweigh that state.", "The rest of the states lies in shells that aren't named, such as most elements' outer s, or in no orbital, as between the atoms. Most metals' empty p shells aren't projected on, so their neighbours' counts and shares take in part of that weight.", "The remaining notes are on the crystal's structure and ground state.", "The gap in r²SCAN is typically 20 to 30% too narrow, by our tests."], "structure": {"cell": {"a": 5.491}, "sites": [["Li", "1a", 0, 0, 0], ["B", "1b", 0.5, 0.5, 0.5], ["C", "4e", 0.3334, 0.3334, 0.3334], ["N", "4e", 0.2125, 0.2125, 0.2125]], "relaxed_in": "r²SCAN", "starting_structure": "a measured one from the Crystallography Open Database"}, "values": {"filled_shells": {"B 2p": {"electrons_per_atom": 2.3, "centre_eV": -4.37, "lower_mark_eV": -4.9, "upper_mark_eV": -1.1}, "C 2p": {"electrons_per_atom": 2.5, "centre_eV": -1.61, "lower_mark_eV": -7.0, "upper_mark_eV": -0.1}, "N 2p": {"electrons_per_atom": 3.5, "centre_eV": -0.83, "lower_mark_eV": -2.1, "upper_mark_eV": -0.1}}, "shares_within_0.3_eV_of_the_valence_band_top_percent": {"N 2p": 58, "C 2p": 37, "B 2p": 1, "the rest": 4}, "shares_within_0.3_eV_of_the_conduction_band_bottom_percent": {"C 2p": 40, "N 2p": 39, "B 2p": 5, "the rest": 16}, "shares_of_the_highest_filled_state_percent": {"N 2p": 55, "C 2p": 36, "B 2p": 2, "the rest": 7}, "shares_of_the_lowest_empty_state_percent": {"C 2p": 43, "N 2p": 37, "B 2p": 6, "the rest": 14}}, "ground_state": {"method": "r²SCAN", "program": "our DFT code", "energy_above_hull_meV_per_atom": 442, "magnetic_order": "none"}, "run_times": {"this_property": ["Our DFT code, r²SCAN single point with density of states (10 atoms, 5×5×5 k-mesh, 10×10×10 k-mesh for the density of states): 10 s on 16 vCPUs (Intel Xeon)."]}}